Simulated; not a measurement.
{"formula": "Sr3Co2TaO9", "space_group": "C2", "property": "electric field gradients and quadrupole couplings", "method": {"name": "r²SCAN+U (U = 2.3 eV on Co)", "program": "dft", "known_error": "In our tests on 74 crystals, none a known magnet or with a U, 83 quadrupole couplings lay typically 10% from the measured ones, but small ones can be far off, and in four salts with nearly degenerate d orbitals Fe's Mössbauer splittings were mostly 1.6 to 3 times too large."}, "notes": ["The gradients are for atoms at rest. Vzz is the tensor's principal value of largest size. A coupling is the size of eQVzz/h, for the isotope's tabulated quadrupole moment Q (Stone, IAEA, INDC(NDS)-0833, 2021). A site's number counts its element's sites in the structure's order.", "Spin–orbit coupling is left out, which can move the gradients at and beside Ta. In our tests it moved some heavy elements' by next to nothing, and Bi's in Bi₂Se₃ by over half.", "The gradients are those of the magnetic state, whose order, uneven filling of the orbitals or slight distortion can give a site a gradient or an asymmetry that the structure's symmetry forbids. Where it makes a site's atoms differ, the largest is given. An NQR line leaves out the hyperfine field of that order, which would split it.", "The remaining notes are on the crystal's structure and ground state.", "In our tests on oxides, the gap in r²SCAN with a U missed measured ones by 0.5 eV on average, and was about as often too wide as too narrow.", "r²SCAN+U can choose the wrong magnetic order, or give one to a crystal that really has none.", "With a U, an order of the d orbitals can distort a crystal far more than it really does."], "caution": "Some of these results are doubtful; see the notes after them.", "structure": {"cell": {"a": 9.61, "b": 5.558, "c": 6.805, "beta": 90.55}, "sites": [["Sr", "2a", 0, 0, 0], ["Sr", "4c", 0.1655, 0.5024, 0.3239], ["Co", "4c", 0.1665, 0.5038, 0.8384], ["Ta", "2b", 0, 0.0072, 0.5], ["O", "2a", 0, 0.4853, 0], ["O", "4c", 0.082, 0.7702, 0.6728], ["O", "4c", 0.0845, 0.2717, 0.6658], ["O", "4c", 0.1673, 0.0115, 0.3359], ["O", "4c", 0.2496, 0.2043, 0.9936]], "relaxed_in": "r²SCAN+U (U = 2.3 eV on Co)", "starting_structure": "a calculated one from the Alexandria database"}, "values": {"sites": {"Sr1": {"Vzz_1e21_V_per_m2": 0.95, "asymmetry": 0.6, "isotope": "87Sr", "quadrupole_coupling_size_MHz": 7.02, "highest_NQR_line_MHz": 1.13}, "Sr2": {"Vzz_1e21_V_per_m2": 2.89, "asymmetry": 0.86, "isotope": "87Sr", "quadrupole_coupling_size_MHz": 21.3, "highest_NQR_line_MHz": 3.33}, "Co": {"Vzz_1e21_V_per_m2": 10.5, "asymmetry": 0.2, "Vzz_axis": "towards a neighbouring O", "isotope": "59Co", "quadrupole_coupling_size_MHz": 107, "highest_NQR_line_MHz": 22.9}, "Ta": {"Vzz_1e21_V_per_m2": -3.07, "asymmetry": 0.87, "isotope": "181Ta", "quadrupole_coupling_size_MHz": 235, "highest_NQR_line_MHz": 46.3}, "O1": {"Vzz_1e21_V_per_m2": 17.4, "asymmetry": 0.05, "isotope": "17O", "quadrupole_coupling_size_MHz": 10.8, "highest_NQR_line_MHz": 3.24}, "O2": {"Vzz_1e21_V_per_m2": 2.9, "asymmetry": 0.53, "isotope": "17O", "quadrupole_coupling_size_MHz": 1.8, "highest_NQR_line_MHz": 0.513}, "O3": {"Vzz_1e21_V_per_m2": 5.09, "asymmetry": 0.12, "isotope": "17O", "quadrupole_coupling_size_MHz": 3.15, "highest_NQR_line_MHz": 0.942}, "O4": {"Vzz_1e21_V_per_m2": 4.61, "asymmetry": 0.14, "isotope": "17O", "quadrupole_coupling_size_MHz": 2.85, "highest_NQR_line_MHz": 0.852}, "O5": {"Vzz_1e21_V_per_m2": 8.24, "asymmetry": 0.25, "isotope": "17O", "quadrupole_coupling_size_MHz": 5.1, "highest_NQR_line_MHz": 1.51}}}, "ground_state": {"method": "r²SCAN+U", "program": "dft", "energy_above_hull_meV_per_atom": 34, "magnetic_order": "antiferromagnetic"}, "notes_on_the_results": {"notes": ["By Löwdin's projections, Co's d orbitals hold 6.90 electrons, and dxy + dx²−y² − (dxz + dyz)/2 − dz² is +0.61, with z along the axis of Vzz. These counts move charge from anions to cations, so they compare only between sites with like neighbours, and to about 0.03 electron. A positive imbalance makes Vzz more positive, but uneven p orbitals, which aren't counted, often outweigh it.", "Where the asymmetry is near 1, Vzz's sign and axis say little.", "The remaining notes are on the crystal's structure and ground state.", "The crystal's relaxation began in space group P-3m1 with 15 atoms in the primitive cell, and didn't keep that symmetry.", "The electrons with a U may settle in several states, and this is the lowest that a search found in this cell."]}, "run_times": {"this_property": ["r²SCAN+U single point with electric field gradients (30 atoms, 120 k-points, spin-polarised): 62 s on 16 vCPUs (AMD EPYC).", "r²SCAN+U single point (30 atoms, 120 k-points, spin-polarised): 94 s on 16 vCPUs (AMD EPYC).", "Together these used 42 vCPU-minutes."]}}